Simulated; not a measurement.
{"formula": "Na3OCl", "space_group": "Pm-3m", "property": "relaxed structure and formation energy", "method": {"name": "r²SCAN", "program": "dft", "known_error": "On oxides and halides in our tests, it missed measured formation enthalpies by 0.07 eV per atom and volumes by 1% on average. Its competing phases and elements may have used any of our builds. Put on one zero, their energies agreed within 0.13 meV per atom in nine of ten, but about one magnetic run in fifty ended in another state."}, "notes": ["The hull is built from a list of measured and predicted phases of these elements, in the same method. Most of those were relaxed by a learned potential and then loosely by DFT, which in a few left the potential's cell as it was.", "The formation energy is relative to bcc Na, O₂ molecules and Cl₂ molecules.", "The gap in r²SCAN is typically 20 to 30% too narrow, by our tests."], "caution": "Some of these results are doubtful; see the notes after them.", "structure": {"cell": {"a": 4.466}, "sites": [["Na", "3c", 0, 0.5, 0.5], ["O", "1b", 0.5, 0.5, 0.5], ["Cl", "1a", 0, 0, 0]], "relaxed_in": "r²SCAN", "before_relaxation": {"source": "a measured one from the Crystallography Open Database", "space_group": "Pm-3m", "cell": {"a": 4.496}, "sites": [["Na", "3c", 0, 0.5, 0.5], ["O", "1b", 0.5, 0.5, 0.5], ["Cl", "1a", 0, 0, 0]]}}, "values": {"formation_energy_eV_per_atom": -1.646, "energy_above_hull_meV_per_atom": 7, "cohesive_energy_eV_per_atom": 3.12, "band_gap_eV": 2.74, "gap_is_direct": true, "least_direct_gap_eV": 2.74, "density_g_per_cm3": 2.24, "volume_Å3_per_atom": 17.82, "magnetic_order": "none", "dimensions_of_bonding": 3, "is_polar": false, "nearest_neighbours_Å": {"Na–O": 2.23, "Na–Cl": 3.16}, "neighbours": {"Na": "2 O at 2.23 Å (180° apart), 8 Na at 3.16 Å and 4 Cl at 3.16 Å [NaO₂Cl₄ octahedron, uneven bonds]", "O": "6 Na at 2.23 Å", "Cl": "12 Na at 3.16 Å"}, "lowest_mixture_of_other_formulas": [{"formula": "Na2O", "space_group": "Fm-3m", "share_of_atoms": 0.6, "formation_energy_eV_per_atom": -1.356, "structure_is_from": "the Materials Project"}, {"formula": "NaCl", "space_group": "Fm-3m", "share_of_atoms": 0.4, "formation_energy_eV_per_atom": -2.098, "structure_is_from": "the Materials Project"}], "energy_above_that_mixture_meV_per_atom": 7}, "measured": ["Measured at an unlisted temperature: a = 4.496 Å (Hippler et al., Acta Crystallographica C, 1990; COD 9007768). The relaxed volume is 2.0% smaller.", "Measured: volume 18.18 Å³/atom (diffraction)."], "notes_on_the_results": {"notes": ["A learned potential took the relaxation's first steps, and DFT finished it. Its relaxation looked for no distortion of lower symmetry, except any that an order of spins or orbitals brings. A separate calculation of its harmonic phonons, in the same method, gave an imaginary mode. That may mean that the crystal would distort at 0 K. These values are for the structure as given.", "Through its 2 O and 4 Cl, Na shares faces with 8 Na, edges with 4 Na, and corners with 22 Na (Na–O/Cl–Na 120 to 180°).", "Another structure of this formula, one built by analogy with a form of K₃OCl, in space group Pnma, lies 3 meV per atom below the crystal, which counts as a tie, and has nearly the same volume.", "The relaxed crystal is itself among the listed phases, one from the Materials Project, and the Materials Project or the COD lists a sample in its space group.", "No moments survive from a start with parallel spins.", "The band gap is direct, at Γ."]}, "run_times": {"relaxation_and_ground_state": ["r²SCAN single point (5 atoms, 5×5×5 k-mesh, spin-polarised): 4 s on 4 vCPUs (AMD EPYC).", "r²SCAN relaxation, 2 runs (5 atoms): 4 s (500 k-points, 2 steps) and 5 s (5×5×5 k-mesh, 5 steps) on 4 vCPUs (AMD EPYC).", "r²SCAN single point with band energies, 2 runs (5 atoms, 5×5×5 k-mesh): 5 s (bands at 51 k-points) and 5 s (bands at 3 k-points) on 4 vCPUs (AMD EPYC).", "Together these used 92 vCPU-seconds."]}}